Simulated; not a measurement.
{"formula": "La3Ni3Al", "space_group": "Cmcm", "property": "electric field gradients and quadrupole couplings", "method": {"name": "r²SCAN", "program": "our DFT code", "known_error": "In our tests on 74 crystals, 83 quadrupole couplings of various elements lay typically 10% from the measured ones, and within 25% four times in five, though small ones can be far off."}, "notes": ["The gradients are for atoms at rest. Vzz is the tensor's principal value of largest size. A coupling is the size of eQVzz/h, for the isotope's tabulated quadrupole moment Q (Stone, IAEA, INDC(NDS)-0833, 2021). A site's number counts its element's sites in the structure's order."], "caution": "Some of these results are doubtful; see the notes after them.", "structure": {"cell": {"a": 4.085, "b": 10.708, "c": 13.759}, "sites": [["La", "4c", 0, -0.0001, 0.25], ["La", "8f", 0, 0.2772, 0.1055], ["Ni", "4c", 0, 0.6895, 0.25], ["Ni", "8f", 0, 0.4334, 0.5842], ["Al", "4a", 0, 0, 0]], "relaxed_in": "r²SCAN", "starting_structure": "a calculated one from the Alexandria database"}, "values": {"sites": {"La1": {"Vzz_1e21_V_per_m2": 9.03, "asymmetry": 0.88, "isotope": "139La", "quadrupole_coupling_size_MHz": 45.0, "highest_NQR_line_MHz": 8.83}, "La2": {"Vzz_1e21_V_per_m2": 12.3, "asymmetry": 0.65, "isotope": "139La", "quadrupole_coupling_size_MHz": 61.3, "highest_NQR_line_MHz": 12.6}, "Ni1": {"Vzz_1e21_V_per_m2": 5.77, "asymmetry": 0.54, "isotope": "61Ni", "quadrupole_coupling_size_MHz": 22.6, "highest_NQR_line_MHz": 11.8}, "Ni2": {"Vzz_1e21_V_per_m2": 3.29, "asymmetry": 0.95, "isotope": "61Ni", "quadrupole_coupling_size_MHz": 12.9, "highest_NQR_line_MHz": 7.36}, "Al": {"Vzz_1e21_V_per_m2": 1.92, "asymmetry": 0.59, "Vzz_axis": "at 86° to its shortest bond (to Ni)", "isotope": "27Al", "quadrupole_coupling_size_MHz": 6.81, "highest_NQR_line_MHz": 1.93}}}, "ground_state": {"method": "r²SCAN", "program": "our DFT code", "energy_above_hull_meV_per_atom": 14, "magnetic_order": "none"}, "notes_on_the_results": {"notes": ["By Löwdin's projections, Al's p orbital along the axis of Vzz holds 0.78 electrons, and the two across it 0.84 each on average. These counts move charge from anions to cations, so they compare only between sites with like neighbours, and to about 0.03 electron. In our tests an imbalance of under 0.2 electron followed the gradient poorly.", "The gradient at Ni1 and Ni2 is less sure than the known error says. In our repeats of gradients over 0.3 × 10²¹ V/m² that passed our other checks, our DFT code's and VASP's sizes differed by over a quarter at 17 of 48 sites of Ni and 12 of 44 of Ir, against 4% of all others.", "At La1, La2, Ni1 and Ni2, a coarser mesh of k-points may change the gradient by up to a quarter, or by 0.04 × 10²¹ V/m² where it is small.", "Where the asymmetry is near 1, Vzz's sign and axis say little."]}, "run_times": {"this_property": ["Our DFT code, r²SCAN single point with electric field gradients, 2 runs (14 atoms): 17 s (288 k-points) and 46 s (648 k-points) on 16 vCPUs.", "Our DFT code, r²SCAN single point (14 atoms, 288 k-points): 22 s on 16 vCPUs (AMD EPYC).", "Together these used 23 vCPU-minutes."]}}